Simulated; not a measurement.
{"formula": "VO2F", "space_group": "P1", "property": "spin–orbit splittings at the band edges", "method": {"name": "r²SCAN with spin–orbit coupling", "program": "dft", "known_error": "In our tests on 11 semiconductors with no atom heavier than tellurium, r²SCAN's split-off energies were typically 5% under the measured ones (in Carrier and Wei, arXiv:cond-mat/0403409), while its gaps are usually too narrow, and its spin splittings have had only one test against measurement (Sakano et al., arXiv:1205.3005)."}, "notes": ["The bands, and so the gap, were made self-consistent with spin–orbit coupling, with no atom moved.", "Coordinates of k are in the reciprocal axes of the conventional cell.", "The remaining notes are on the crystal's structure and ground state.", "The gap in r²SCAN is typically 20 to 30% too narrow, by our tests."], "structure": {"cell": {"a": 5.029, "b": 5.269, "c": 12.708, "alpha": 92.5, "beta": 88.25, "gamma": 119.33}, "sites": [["V", "1a", 0, 0, 0], ["V", "1a", 0.0458, 0.0121, 0.4985], ["V", "1a", 0.3524, 0.6684, 0.1659], ["V", "1a", 0.4066, 0.7288, 0.6725], ["V", "1a", 0.6704, 0.3415, 0.3348], ["V", "1a", 0.6945, 0.3294, 0.834], ["O", "1a", 0.0771, 0.5718, 0.2539], ["O", "1a", 0.1576, 0.9059, 0.088], ["O", "1a", 0.2176, 0.8434, 0.5336], ["O", "1a", 0.3037, 0.1867, 0.3712], ["O", "1a", 0.4319, 0.2441, 0.924], ["O", "1a", 0.4629, 0.0436, 0.7319], ["O", "1a", 0.5263, 0.5895, 0.7561], ["O", "1a", 0.5437, 0.5158, 0.2025], ["O", "1a", 0.6397, 0.8465, 0.0363], ["O", "1a", 0.7486, 0.8978, 0.5847], ["O", "1a", 0.8211, 0.2458, 0.4228], ["O", "1a", 0.9029, 0.1921, 0.8717], ["F", "1a", 0.1054, 0.3781, 0.0631], ["F", "1a", 0.2878, 0.3705, 0.5626], ["F", "1a", 0.6168, 0.0483, 0.2291], ["F", "1a", 0.7801, 0.7201, 0.3939], ["F", "1a", 0.9668, 0.7223, 0.8925], ["F", "1a", 0.9911, 0.5138, 0.6994]], "relaxed_in": "r²SCAN", "starting_structure": "a calculated one from the Materials Project"}, "values": {"r²SCAN_gap_without_the_coupling_eV": 1.89, "r²SCAN_gap_with_the_coupling_eV": 1.88, "valence_top_at": "near k = (0, 0.08, −0.33)", "conduction_bottom_at": "near k = (0.54, −0.42, 0.25)", "valence_spin_splitting_meV": 0, "valence_spin_splitting_coefficient_α_eV_Å": "under 0.05", "conduction_spin_splitting_meV": 15}, "ground_state": {"method": "r²SCAN", "program": "dft", "energy_above_hull_meV_per_atom": 36, "magnetic_order": "none"}, "notes_on_the_results": {"notes": ["Without the coupling, neither edge is a threefold level that lies clear of the other bands, so no split-off energy is given.", "Spins at the valence edge: the band's two branches lie within 1 meV of each other. Near the zone-boundary point k = (0, 0, 0.5) they have no splitting that is linear in k, or one with a coefficient under 0.05 eV Å.", "Spins at the conduction edge: the band's two branches lie 15 meV apart. The edge lies 0.194 Å⁻¹ from the zone-boundary point k = (0.5, −0.5, 0.5), where time reversal makes them meet, and 27 meV lower than the band there. That is more than the splitting, so the edge has been moved by something else, and no linear coefficient describes it. Close to that point the band's branches part by 2αk, with α of 0.06 eV Å roughly along [1 1 0] and next to nothing across it, which doesn't count as the edge's.", "The remaining notes are on the crystal's structure and ground state.", "Another structure of this formula, one from the Materials Project in space group Cc, lies 32 meV per atom below the crystal."]}, "run_times": {"this_property": ["r²SCAN+SOC single point with band energies (24 atoms, 40 k-points, with a search for the band edges over many further k-points): 2.6 min on 16 vCPUs (Intel Xeon)."]}}